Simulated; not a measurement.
{"formula": "NaTl(BH4)2", "space_group": "R-3m", "property": "relaxed structure and formation energy", "method": {"name": "r²SCAN", "program": "our DFT code", "known_error": "On compounds other than oxides and halides in our tests, it missed measured formation enthalpies by 0.06 eV per atom and volumes by 1.6% on average. Its competing phases and elements may have used any of our builds. Put on one zero, their energies agreed within 0.13 meV per atom in nine of ten, but about one magnetic run in fifty ended in another state."}, "notes": ["A learned potential took the relaxation's first steps, and DFT finished it. No distortion of lower symmetry was looked for, except any that an order of spins or orbitals brings, so the crystal may be unstable against one.", "The values with spin–orbit coupling rest on a further run, with no atom moved. All the others leave it out. In our tests on six compounds, our DFT code and VASP differed by 0.01 eV per atom on average in the coupling's effect on the formation energy.", "The hull is built from a list of measured and predicted phases of these elements, in the same method. Most of those were relaxed by a learned potential and then loosely by DFT, which in a few left the potential's cell as it was.", "Without spin–orbit coupling, which lowers free atoms of Tl, Pb, Bi and Po, the cohesive energy is too high.", "The formation energy leaves out zero-point energy, which matters with so much hydrogen.", "A label such as H1 counts that element's sites, in the structure's order.", "The formation energy is relative to bcc Na, hcp Tl, α-rhombohedral B and H₂ molecules.", "Our list of phases has no other structure of this formula, so none was compared.", "The gap in r²SCAN is typically 20 to 30% too narrow, by our tests.", "With spin–orbit coupling a gap in r²SCAN is usually too narrow, so it needn't be nearer the real one than the gap without."], "values": {"formation_energy_eV_per_atom": -0.23, "energy_above_hull_meV_per_atom": 5, "cohesive_energy_eV_per_atom": 3.08, "band_gap_eV": 4.4, "gap_is_direct": false, "least_direct_gap_eV": 5.11, "density_g_per_cm3": 3.31, "volume_Å3_per_atom": 10.75, "magnetic_order": "none", "formation_energy_with_spin_orbit_eV_per_atom": -0.214, "band_gap_with_spin_orbit_eV": 4.13, "least_direct_gap_with_spin_orbit_eV": 4.63, "dimensions_of_bonding": 3, "is_polar": false, "nearest_neighbours_Å": {"B–H": 1.22, "Na–H": 2.39, "Tl–H": 2.84}, "neighbours": {"Na": "12 H (6 at 2.39 and 6 at 2.68 Å)", "Tl": "12 H at 2.84 Å", "B": "4 H (1 at 1.22 and 3 at 1.23 Å)", "H1": "1 B at 1.22 Å and 3 Na at 2.68 Å", "H2": "1 B at 1.23 Å, 1 Na at 2.39 Å and 2 Tl at 2.84 Å"}, "lowest_mixture_of_other_formulas": [{"formula": "NaBH4", "space_group": "P4_2/nmc", "share_of_atoms": 0.5, "formation_energy_eV_per_atom": -0.383, "structure_is_from": "the Materials Project"}, {"formula": "H2", "share_of_atoms": 0.25}, {"formula": "Tl2B12H12", "space_group": "Fm-3", "share_of_atoms": 0.181, "formation_energy_eV_per_atom": -0.24, "structure_is_from": "the Materials Project"}, {"formula": "Tl", "share_of_atoms": 0.069}], "energy_above_that_mixture_meV_per_atom": 5}, "structure": {"cell": {"a": 4.633, "c": 20.816}, "sites": [["Na", "3a", 0, 0, 0], ["Tl", "3b", 0, 0, 0.5], ["B", "6c", 0, 0, 0.2652], ["H", "6c", 0, 0, 0.3237], ["H", "18h", 0.1434, 0.8566, 0.7553]], "relaxed_in": "r²SCAN", "before_relaxation": {"source": "a calculated one, made by putting other elements into a structure from the Materials Project or the Crystallography Open Database and relaxing it with the learned potential PET-OMat", "space_group": "R-3m", "cell": {"a": 4.661, "c": 21.241}, "sites": [["Na", "3a", 0, 0, 0], ["Tl", "3b", 0, 0, 0.5], ["B", "6c", 0, 0, 0.2637], ["H", "6c", 0, 0, 0.3213], ["H", "18h", 0.1434, 0.8566, 0.7565]]}}, "notes_on_the_results": {"notes": ["Through its 12 H, Na shares edges with 6 Na, 6 Tl and 6 B. Through its 12 H, Tl shares edges with 6 Na, 6 Tl and 6 B. Through its 4 H, B shares edges with 3 Na and 3 Tl.", "No moments survive from a start with parallel spins.", "The band gap is indirect, from the zone-boundary point k = (0, 0, 1.5) to the zone-boundary point k = (0, 0.5, 1). The least direct gap lies at the zone-boundary point k = (0, 0, 1.5). Here k is in the reciprocal axes of the conventional cell."]}, "run_times": {"relaxation_and_ground_state": ["The learned potential PET-MAD, first guess at the structure, which DFT may not use (12 atoms): 12 s on 4 vCPUs (Intel Xeon).", "Our DFT code, r²SCAN single point, 2 runs (12 atoms): 3 s (49 k-points) and 5 s (108 k-points, spin-polarised) on 4 vCPUs (AMD EPYC).", "Our DFT code, r²SCAN relaxation (12 atoms, 108 k-points, 9 steps): 11 s on 4 vCPUs (Intel Xeon).", "Our DFT code, r²SCAN relaxation (12 atoms, 320 k-points, 2 steps): 3 s on 16 vCPUs (AMD EPYC).", "Our DFT code, r²SCAN single point with band energies, 2 runs (12 atoms, 108 k-points): 5 s (bands at 21 k-points) and 7 s (bands at 69 k-points) on 4 vCPUs (Intel Xeon).", "Our DFT code, r²SCAN+SOC single point with band energies (12 atoms, 49 k-points, bands at 10 k-points): 4 s on 4 vCPUs (AMD EPYC).", "Our DFT code, r²SCAN+SOC single point with band energies (12 atoms, 49 k-points, with a search for the band edges over many further k-points): 3 s on 16 vCPUs (AMD EPYC).", "Together these used 4.7 vCPU-minutes."]}}